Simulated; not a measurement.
{"formula": "Ca2NiRh3Ge4", "space_group": "P-4m2", "property": "electric field gradients and quadrupole couplings", "method": {"name": "r²SCAN", "program": "our DFT code", "known_error": "In our tests on 74 crystals, none a known magnet or with a U, 83 quadrupole couplings lay typically 10% from the measured ones, but small ones can be far off, and in four salts with nearly degenerate d orbitals Fe's Mössbauer splittings were mostly 1.6 to 3 times too large."}, "notes": ["The gradients are for atoms at rest. Vzz is the tensor's principal value of largest size. A coupling is the size of eQVzz/h, for the isotope's tabulated quadrupole moment Q (Stone, IAEA, INDC(NDS)-0833, 2021). A site's number counts its element's sites in the structure's order.", "The gradient at Ni is less sure than the known error says. In our repeats of gradients over 0.3 × 10²¹ V/m² that passed our other checks, our DFT code's and VASP's sizes differed by over a quarter at 17 of 48 sites of Ni and 12 of 44 of Ir, against 4% of all others.", "The gradients are those of the magnetic state, whose order, uneven filling of the orbitals or slight distortion can give a site a gradient or an asymmetry that the structure's symmetry forbids. Where it makes a site's atoms differ, the largest is given. An NQR line leaves out the hyperfine field of that order, which would split it."], "caution": "Some of these results are doubtful; see the notes after them.", "structure": {"cell": {"a": 4.162, "c": 10.122}, "sites": [["Ca", "2g", 0, 0.5, 0.2487], ["Ni", "1a", 0, 0, 0], ["Rh", "1b", 0.5, 0.5, 0], ["Rh", "2g", 0, 0.5, 0.6314], ["Ge", "1c", 0.5, 0.5, 0.5], ["Ge", "1d", 0, 0, 0.5], ["Ge", "2g", 0, 0.5, 0.8754]], "relaxed_in": "r²SCAN", "starting_structure": "a calculated one from the Alexandria database"}, "values": {"sites": {"Ca": {"Vzz_1e21_V_per_m2": 1.18, "asymmetry": 0.15, "Vzz_axis": "along c", "isotope": "43Ca", "quadrupole_coupling_size_MHz": 1.16, "highest_NQR_line_MHz": 0.248}, "Ni": {"Vzz_1e21_V_per_m2": -1.04, "asymmetry": 0.0, "isotope": "61Ni", "quadrupole_coupling_size_MHz": 4.09, "highest_NQR_line_MHz": 2.05}, "Rh1": {"Vzz_1e21_V_per_m2": 0.5, "asymmetry": 0.0}, "Rh2": {"Vzz_1e21_V_per_m2": -3.24, "asymmetry": 0.06}, "Ge1": {"Vzz_1e21_V_per_m2": -7.98, "asymmetry": 0.0, "isotope": "73Ge", "quadrupole_coupling_size_MHz": 37.8, "highest_NQR_line_MHz": 6.3}, "Ge2": {"Vzz_1e21_V_per_m2": -7.42, "asymmetry": 0.0, "isotope": "73Ge", "quadrupole_coupling_size_MHz": 35.2, "highest_NQR_line_MHz": 5.86}, "Ge3": {"Vzz_1e21_V_per_m2": 3.2, "asymmetry": 0.96, "isotope": "73Ge", "quadrupole_coupling_size_MHz": 15.2, "highest_NQR_line_MHz": 2.33}}}, "ground_state": {"method": "r²SCAN", "program": "our DFT code", "energy_above_hull_meV_per_atom": 106, "magnetic_order": "antiferromagnetic", "kind_of_order_is_decided_in_this_method": false}, "notes_on_the_results": {"notes": ["At Ni, Rh1, Rh2, Ge1, Ge2 and Ge3, a coarser mesh of k-points may change the gradient by up to a quarter, or by 0.04 × 10²¹ V/m² where it is small.", "Where the asymmetry is near 1, Vzz's sign and axis say little.", "The remaining notes are on the crystal's structure and ground state.", "The magnetic order is undecided, since the lowest states are too close to rank with confidence. DFT often gives a metal weak moments that the real one lacks, so this one's may not be real."]}, "run_times": {"this_property": ["Our DFT code, r²SCAN single point with electric field gradients, 2 runs (20 atoms, spin-polarised): 40 s (288 k-points) and 1.9 min (512 k-points) on 16 vCPUs."]}}